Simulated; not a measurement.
{"formula": "C2H6Cl3O2Ta", "space_group": "P-1", "property": "orbital make-up of the electronic states", "method": {"name": "r²SCAN+rVV10, with Löwdin's projections of the states", "program": "our DFT code", "known_error": "In our tests on 61 crystals, our DFT code and VASP agreed within 0.05 eV on a centre and 1 point on a share nine times in ten, but another choice of orbitals often changes a share by 10 to 60% of itself, and typically moves a centre by 0.1 eV, or by 0.3 for an early metal's d and 0.7 for a metal's p."}, "notes": ["Our DFT code projects the states on free atoms' orbitals, made orthogonal by Löwdin's method, and our own script averages over energy, so counts and shares are approximate.", "A shell's centre is the mean energy of the middle 80% of its filled states, over all its element's atoms, and its marks are the means around their 10% and 90% points. Its count includes its share of the bonds, so a formally empty shell has one too.", "Energies are from the valence-band top, and states are counted down to −12 eV. A shell may have gaps between its marks, so its centre is a mean and needn't be a level. Weight in a distant band can pull a mark far out, and the centre too.", "The shares of the highest filled and the lowest empty state are means over any states that are degenerate with them. Those within 0.3 eV can differ, since a flatter band nearby can outweigh that state.", "The rest of the states lies in shells that aren't named, such as most elements' outer s, or in no orbital, as between the atoms. Most metals' empty p shells aren't projected on, so their neighbours' counts and shares take in part of that weight.", "These states are calculated without spin–orbit coupling, which would split Ta 5d.", "The remaining notes are on the crystal's structure and ground state.", "In a crystal of molecules, the gap in r²SCAN+rVV10 was typically 35 to 45% narrower than by G₀W₀ in our tests."], "caution": "Some of these results are doubtful; see the notes after them.", "structure": {"cell": {"a": 8.13, "b": 8.972, "c": 10.435, "alpha": 76.77, "beta": 89.62, "gamma": 84.45}, "sites": [["Ta", "2i", 0.0462, 0.3034, 0.0297], ["Ta", "2i", 0.4422, 0.6938, 0.4482], ["H", "2i", 0.0399, 0.4033, 0.3166], ["H", "2i", 0.0049, 0.8769, 0.6253], ["H", "2i", 0.0881, 0.9612, 0.3185], ["H", "2i", 0.1, 0.4277, 0.7268], ["H", "2i", 0.1641, 0.6079, 0.7418], ["H", "2i", 0.2148, 0.0947, 0.3628], ["H", "2i", 0.3254, 0.4051, 0.2823], ["H", "2i", 0.3983, 0.0785, 0.8331], ["H", "2i", 0.3837, 0.5894, 0.2016], ["H", "2i", 0.4067, 0.9136, 0.0897], ["H", "2i", 0.4278, 0.0526, 0.1854], ["H", "2i", 0.4745, 0.5777, 0.7881], ["C", "2i", 0.0606, 0.5376, 0.7499], ["C", "2i", 0.0969, 0.0815, 0.3191], ["C", "2i", 0.4275, 0.477, 0.2618], ["C", "2i", 0.4673, 0.9362, 0.1754], ["O", "2i", 0.0012, 0.5116, 0.8839], ["O", "2i", 0.0862, 0.1687, 0.188], ["O", "2i", 0.4206, 0.8305, 0.2888], ["O", "2i", 0.4926, 0.494, 0.3861], ["Cl", "2i", 0.0631, 0.1521, 0.875], ["Cl", "2i", 0.162, 0.6475, 0.448], ["Cl", "2i", 0.24, 0.7254, 0.9568], ["Cl", "2i", 0.2756, 0.2644, 0.5512], ["Cl", "2i", 0.3284, 0.339, -0.0009], ["Cl", "2i", 0.3819, 0.85, 0.5966]], "relaxed_in": "r²SCAN+rVV10", "starting_structure": "a measured one from the Crystallography Open Database"}, "values": {"filled_shells": {"Ta 5d": {"electrons_per_atom": 2.6, "centre_eV": -3.32, "lower_mark_eV": -6.8, "upper_mark_eV": -1.6}, "H 1s": {"electrons_per_atom": 0.8, "centre_eV": -5.19, "lower_mark_eV": -11.1, "upper_mark_eV": -1.3}, "C 2p": {"electrons_per_atom": 3.0, "centre_eV": -4.39, "lower_mark_eV": -6.1, "upper_mark_eV": -1.5}, "O 2p": {"electrons_per_atom": 4.7, "centre_eV": -3.84, "lower_mark_eV": -7.8, "upper_mark_eV": -0.7}, "Cl 3p": {"electrons_per_atom": 5.4, "centre_eV": -1.38, "lower_mark_eV": -3.1, "upper_mark_eV": -0.2}}, "shares_within_0.3_eV_of_the_valence_band_top_percent": {"Cl 3p": 86, "O 2p": 9, "C 2p": 2, "H 1s": 2, "Ta 5d": 1, "the rest": 1}, "shares_within_0.3_eV_of_the_conduction_band_bottom_percent": {"Ta 5d": 71, "Cl 3p": 20, "O 2p": 4, "H 1s": 1, "C 2p": 1, "the rest": 4}, "shares_of_the_highest_filled_state_percent": {"Cl 3p": 90, "O 2p": 6, "H 1s": 1, "C 2p": 1, "Ta 5d": 1, "the rest": 1}, "shares_of_the_lowest_empty_state_percent": {"Ta 5d": 70, "Cl 3p": 19, "O 2p": 5, "H 1s": 1, "C 2p": 1, "the rest": 4}}, "ground_state": {"method": "r²SCAN+rVV10", "program": "our DFT code", "energy_above_hull_meV_per_atom": 103, "magnetic_order": "none"}, "notes_on_the_results": {"notes": ["What a shell has below the lowest energy that is counted, as in the 2s bands of N, O and F, is left out, so its count can be short. That limit may run through a band here, so the marks and centres of H 1s may depend on it."]}, "run_times": {"this_property": ["Our DFT code, r²SCAN+rVV10 single point with density of states (56 atoms, 3×3×3 k-mesh, 294-point k-mesh for the density of states): 2.2 min on 16 vCPUs (AMD EPYC)."]}}